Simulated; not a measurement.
{"kind": "the pinning of a ferroelectric domain wall by a point defect", "material": "Hf₀.₅Zr₀.₅O₂ (ordered, in planes that alternate along c)", "phase": "the polar orthorhombic phase (Pca2₁), with its long axis a, its polar and spacer layers of oxygen stacked along b, and its polar axis c. Its non-polar parent is taken as the cubic fluorite", "condition": "on its own relaxed lattice", "wall": "180° wall on (110), with the tetragonal pattern reversed and the polar layers in register", "domains": "B is A under the operation (a,b,−c) about a cation's site of the cubic fluorite. The tetragonal pattern is the oxygen columns' alternating shift along a.", "route": "As the wall moves, the threefold oxygens pass through the cations' plane, into the next tetrahedron along c.", "defect": "La in place of Hf paired with a vacancy of O, with a charge of +1", "site": "at (0, 0, 0) and (0.25, −0.25, −0.25) of the non-polar parent's cell. The oxygen's site has 3 cation neighbours in A and 3 in B", "method": "Plane-wave PAW DFT at 0 K, with no applied field and no zero-point energy, in our DFT code, whose builds are named with the runs below. The main method is r²SCAN+rVV10, on whose forces the structures were relaxed. The periodic cell has 216 sites and two walls, and is 33 Å long. Its vectors are held at the clean cell's, midway through a step. The defect repeats every 8.9 Å along the wall, one to 74 Å², and every energy is for that area. A uniform background balances its charge, with no correction. Its images make a charged sheet, whose field can attract a wall that is more polarisable than a domain. One wall was put at 4 places, 3.6 Å apart. At each, the defect began on its own site, wherever the switching had carried that, and its diffusion wasn't searched. Deep in a domain the defect lies 10.0 Å or more from either wall. Each time DFT relaxed it, the learned potential PET-MAD then relaxed 11 shaken copies, and DFT tried the lowest other forms that it found, and those from the wall's other places, if any. PET-MAD also relaxed up to 26 starts each time with one nearby oxygen moved by about 1 Å. DFT tried up to three low forms from those, and any like forms from the other places, short of a hop, which lowered none of the structures. Switching carries one part of the defect along, and a wall that leaves it behind wasn't calculated. A wall's stated distance leaves out any slide or lean of under a fifth of a step. At its lowest place, the host's moves and any empty site count from a clean cell whose wall lies only about there, which can shift them by 0.1 Å or more. A climbing elastic band joins each place to the next. It began on the clean wall's path, and on another too where PET-MAD found a lower one from other orders of the moving rows. The values in r²SCAN, PBEsol, LDA and HSE06 are single points on the main method's structures, stretched to each one's own lattice, which tend to agree better than separate relaxations would. Our DFT code's energies are on a shifted 2×2×1 k-mesh, at a cutoff of 540 eV (510 in HSE06). Its search for lower electronic states was on for each of those points, which were closed shells, without spin.", "numerical_checks": "For 55 cases in AlN, GaN and ZnO, a cell of 1.5 or 2 times the area, with longer columns, changed 54 bindings by 0.012 eV on average (7% of their mean size, and 0.15 eV at most, though some under 0.04 eV rose by half or more), and one by 0.22 eV, or 46% (GaN's N vacancy with a charge of +3, which took another form in the wider cell). But the barrier through the defect, less the clean wall's, fell in 46 of the 47 that have one, on average by about 100% of its mean size, and in nine enough to change its sign. For three defects in PbTiO₃, at 2.25 times the area, those two changes were 27% and 87%. For six at HfO₂'s Pbca wall, at twice the area, they were 7% and 104%, and for a charged vacancy the second changed sign. At another of HfO₂'s (010) walls three bindings fell by 8 to 38%, most for a charged vacancy that had held the wall partway through a step. So barriers, and such bindings, hold only for the cell that is named. Other walls of fluorites, and the niobates, hadn't been compared so. In 16 cases VASP's bindings on the same structures differed by 4% on average. Three times as many shaken copies changed none of 15 defects in AlN, HfO₂ and PbTiO₃ by over 1 meV, but shakes can miss a lower form altogether. Only fluorites can have had such starts, and the method says if they did. ", "series": ["The 180° wall on (110), with the tetragonal pattern reversed and the polar layers in register, moving so that the threefold oxygens pass through the cations' plane, into the next tetrahedron along c, in Hf₀.₅Zr₀.₅O₂ (ordered, in planes that alternate along c), on its own relaxed lattice, with a defect at (0, 0, 0) and (0.25, −0.25, −0.25) of the non-polar parent's cell, in a supercell of 216 sites, changing the defect", "The 180° wall on (110), with the tetragonal pattern reversed and the polar layers in register, moving so that the threefold oxygens pass through the cations' plane, into the next tetrahedron along c, with La in place of a cation paired with a vacancy of O, with a charge of +1, at (0, 0, 0) and (0.25, −0.25, −0.25) of the non-polar parent's cell, in a supercell of 216 sites, changing the crystal"], "lab_check": "No measured wall energy, barrier or binding energy was found for HfO₂ or ZrO₂, so these values are unchecked. Of the first twelve 180° walls calculated in Hf₀.₅Zr₀.₅O₂, the main method's lowest is the one that is locally Pbca, which is the one that has been imaged (PMC8814215). That is a weak test, since earlier calculations agree. A preprint's line scans find more La at two of HfO₂'s walls than in the domains (arXiv:2603.15041), and our mark, set beforehand, was that La paired with a vacancy binds by over 0.05 eV at more than half of the walls. It does so at four of the six that were calculated, one of them by only 0.07 eV, and the other two give no binding, since the vacancy hops. That too is weak, as it tests only a sign, and our rule for telling a hop was settled after those runs.", "doubts": ["Some of these results are doubtful; see the notes after them."], "frame": "The wall lies in the xy plane, with the domain A above it and B below, and a step moves it upwards, so that B grows. From the non-polar parent, A's cations are shifted against its anions towards +x, and B's towards −x, and at a 90° wall both towards +z as well. A row is a line of atoms along x.", "meanings": "The binding energy is how far the lowest of the wall's places lies below the defect deep in the domain that it prefers. It's about zero or negative for a defect that repels the wall. It's counted from the named site, and another may be far lower even in a domain. The highest climb is the largest rise from any place to a later one as the wall passes, where steps beyond those calculated are taken to have the clean barrier.", "binding_energy_eV": {"r²SCAN+rVV10": 0.642, "r²SCAN": 0.66, "PBEsol": 0.627, "LDA": 0.647, "HSE06": 0.712}, "energy_deep_in_B_less_that_deep_in_A_eV": {"r²SCAN+rVV10": 0.279, "r²SCAN": 0.254, "PBEsol": 0.22, "LDA": 0.252, "HSE06": 0.245}, "clean_wall's_barrier_eV": {"r²SCAN+rVV10": 0.245, "r²SCAN": 0.262, "PBEsol": 0.256, "LDA": 0.257, "HSE06": 0.283}, "highest_climb_to_pass_the_defect_upwards_and_downwards_eV": {"r²SCAN+rVV10": [1.469, 0.988], "r²SCAN": [1.463, 1.014], "PBEsol": [1.374, 0.975], "LDA": [1.433, 1.02], "HSE06": [1.535, 1.092]}, "agreement": "The methods agree on the sign of the defect's binding energy to the wall, and span 12% of the largest value. The methods agree on the sign of the highest climb to pass the defect, in the harder direction, less the clean wall's barrier, and span 11% of the largest value.", "as_the_wall_passes": {"states": ["defect deep in A", "wall 6.4 Å below the pair's middle", "top of band 1", "wall 2.8 Å below the pair's middle, in a changed form", "top of band 2", "wall 1.1 Å below the pair's middle", "top of band 3", "wall 4.5 Å above the pair's middle", "defect deep in B"], "energies_eV": {"r²SCAN+rVV10": [0.0, -0.085, 0.347, -0.012, 0.265, -0.642, 0.827, 0.644, 0.279], "r²SCAN": [0.0, -0.091, 0.353, -0.046, 0.267, -0.66, 0.803, 0.613, 0.254], "PBEsol": [0.0, -0.078, 0.348, -0.023, 0.215, -0.627, 0.747, 0.563, 0.22], "LDA": [0.0, -0.069, 0.373, 0.016, 0.192, -0.647, 0.786, 0.6, 0.252], "HSE06": [0.0, -0.093, 0.38, -0.089, 0.253, -0.712, 0.823, 0.61, 0.245]}}, "in_r²SCAN+rVV10": {"clean_wall_energy_mJ_per_m2": 163, "single_domain": {"lattice_Å": {"a": 5.251, "b": 5.039, "c": 5.063}, "change_of_polarisation_as_the_wall_passes_by_Berry_phases_µC_per_cm2": 134.4}, "deep_in_A": {"La in place of Hf": {"distances_to_the_nearest_counter_ions_Å": [2.21, 2.3, 2.35, 2.38, 2.41, 2.41, 2.75, 3.49], "Bader_charge": 2.13}, "a vacancy of O": {"distances_of_the_nearest_counter_ions_from_the_empty_site_Å": [2.14, 2.3, 2.42, 3.31]}, "from_the_first_part_to_the_second_Å": [-1.84, 1.08, -0.19], "furthest_move_of_a_host_atom": "O, by 0.44 Å"}, "deep_in_B": {"La in place of Hf": {"distances_to_the_nearest_counter_ions_Å": [2.25, 2.31, 2.37, 2.39, 2.43, 2.44, 2.46, 3.01], "Bader_charge": 2.14}, "a vacancy of O": {"distances_of_the_nearest_counter_ions_from_the_empty_site_Å": [2.36, 2.36, 2.39, 3.24]}, "from_the_first_part_to_the_second_Å": [-3.27, 1.05, -0.23], "furthest_move_of_a_host_atom": "O, by 0.43 Å"}, "at_the_lowest_of_the_wall's_places": {"La in place of Hf": {"distances_to_the_nearest_counter_ions_Å": [2.22, 2.3, 2.32, 2.39, 2.44, 2.49, 2.72, 2.77], "Bader_charge": 2.13}, "a vacancy of O": {"distances_of_the_nearest_counter_ions_from_the_empty_site_Å": [2.23, 2.3, 2.7, 3.08]}, "from_the_first_part_to_the_second_Å": [-2.54, 0.93, -0.1], "furthest_move_of_a_host_atom": "O, by 0.60 Å"}}, "from_the_last_filled_level_to_the_first_empty_one_on_the_k-mesh_deep_in_A_deep_in_B_and_at_the_lowest_place_eV": {"about": "The charged sheet bends the bands across this cell, which can narrow these by 1 eV or more, and in a squat cell its images can widen them. So they're neither the crystal's gap nor a lone defect's level.", "r²SCAN+rVV10": [3.76, 3.83, 4.14], "HSE06": [4.82, 4.91, 5.24], "with_the_walls_and_no_defect": {"r²SCAN+rVV10": 4.6, "HSE06": 5.71}}, "structure_in_r²SCAN+rVV10": {"about": "The atoms within 3.9 Å of the first-named part of the defect at the lowest of the wall's places, in Å from it.", "atoms": ["La 0.000 0.000 0.000", "O -1.120 0.747 -1.766", "O 0.438 2.104 0.822", "O 1.114 -2.030 -0.139", "O -1.556 -1.816 -0.064", "O 1.078 -0.263 2.169", "O -1.576 0.075 1.921", "O 1.478 -0.247 -2.275", "O 2.606 0.927 -0.056", "Zr 2.231 1.685 1.883", "Zr 2.276 -1.913 1.704", "O -0.876 -1.737 -2.890", "Zr 2.437 1.673 -1.977", "Hf -0.226 -3.580 0.076", "Hf -0.263 0.090 -3.589", "Zr 2.308 -2.148 -1.867", "Zr -2.792 -1.809 1.658", "Hf -0.285 0.266 3.711", "O 0.505 -3.113 2.014", "Hf -0.224 3.812 0.090", "Zr -2.872 1.695 1.962", "Zr -2.752 -2.071 -1.827", "O 1.091 3.412 -1.540"]}, "notes_on_the_results": {"doubts": ["In 1 of the 6 relaxed structures, which are marked below, a host atom lies over 1 Å from its place in the clean cell, so the defect has changed its form there. Any value that rests on them includes that change, which in so narrow a cell can take in a whole layer of oxygen. Such a layer can be half reversed, so the wall's stated distances are then only nominal, a lower form at one place may have been refused as another's, and one step's barrier isn't like for like with other defects'.", "At 1 of its places the flat wall was no minimum, and all or part of it moved with no barrier.", "The clean barrier in this cell is 20% above that of the same wall in its narrowest cell, for equal areas.", "At its lowest place the wall is partway through a step. Holding it there costs more for a larger area, so the binding depends on the defects' spacing."]}, "run_times": ["r²SCAN+rVV10 relaxation of the unit cell in our DFT code, with starts or steps proposed by the learned potential PET-MAD, and its Berry phases (12 atoms): 55 s on 8 vCPUs (AMD EPYC).", "r²SCAN+rVV10 relaxations and elastic bands of a clean wall in our DFT code, with starts or steps proposed by the learned potential PET-MAD and a rough term for long-range fields (108 atoms): 1,569 s on 16 vCPUs (AMD EPYC).", "r²SCAN+rVV10 single points in our DFT code, with a search for lower electronic states, 3 runs (108 to 216 atoms): 423 to 3,290 s each on 16 vCPUs (AMD EPYC, Intel Xeon 6975P-C).", "r²SCAN+rVV10 relaxations and elastic bands of the clean wall in the defect's cell, in our DFT code, with starts or steps proposed by the learned potential PET-MAD (216 atoms): 3,221 s on 32 vCPUs (AMD EPYC).", "r²SCAN+rVV10 relaxations of the defect with the wall at one place, in our DFT code, with starts or steps proposed by the learned potential PET-MAD, 6 runs (215 atoms): 344 to 764 s each on 16 vCPUs (AMD EPYC, Intel Xeon).", "r²SCAN+rVV10 relaxations in our DFT code, where the defect's forms at the wall's places differed, from each other's, 2 runs (215 atoms): 1,102 to 2,661 s each on 16 vCPUs (AMD EPYC, Intel Xeon).", "a search by the learned potential PET-MAD for forms of the defect with one anion moved far, and r²SCAN+rVV10 relaxations in our DFT code of any low ones, 6 runs (215 atoms): 245 to 877 s each on 16 vCPUs (AMD EPYC, Intel Xeon).", "r²SCAN+rVV10 elastic bands of one step of the wall, in our DFT code, with starts or steps proposed by the learned potential PET-MAD, 3 runs (215 atoms): 5,719 to 10,547 s each on 16 vCPUs (Intel Xeon).", "r²SCAN relaxation of the unit cell in our DFT code, with starts or steps proposed by the learned potential PET-MAD, and its Berry phases (12 atoms): 61 s on 8 vCPUs (AMD EPYC).", "r²SCAN single points in our DFT code, with a search for lower electronic states, 2 runs (215 to 216 atoms): 948 to 2,890 s each on 16 vCPUs (AMD EPYC, Intel Xeon 6975P-C).", "PBEsol relaxation of the unit cell in our DFT code, with starts or steps proposed by the learned potential PET-MAD, and its Berry phases (12 atoms): 62 s on 8 vCPUs (AMD EPYC).", "PBEsol single points in our DFT code, with a search for lower electronic states, 2 runs (215 to 216 atoms): 627 to 645 s each on 16 vCPUs (AMD EPYC).", "LDA relaxation of the unit cell in our DFT code, with starts or steps proposed by the learned potential PET-MAD, and its Berry phases (12 atoms): 55 s on 8 vCPUs (AMD EPYC).", "LDA single points in our DFT code, with a search for lower electronic states, 2 runs (215 to 216 atoms): 319 to 798 s each on 16 vCPUs (AMD EPYC, Intel Xeon).", "HSE06 relaxation of the unit cell in our DFT code, with starts or steps proposed by the learned potential PET-MAD (12 atoms): 60 s on 8 vCPUs (AMD EPYC).", "HSE06 single points in our DFT code, with a search for lower electronic states, 2 runs (215 to 216 atoms): 140 to 263 s each on one H100."]}